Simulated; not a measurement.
{"formula": "K2AgBiF6", "space_group": "P2_1/c", "property": "relaxed structure and formation energy", "method": {"name": "r²SCAN", "program": "dft", "known_error": "On oxides and halides in our tests, it missed measured formation enthalpies by 0.07 eV per atom and volumes by 1% on average. Its competing phases and elements may have used any of our builds. Put on one zero, their energies agreed within 0.13 meV per atom in nine of ten, but about one magnetic run in fifty ended in another state."}, "notes": ["A learned potential took the relaxation's first steps, and DFT finished it. No distortion of lower symmetry was looked for, except any that an order of spins or orbitals brings, so the crystal may be unstable against one.", "The values with spin–orbit coupling rest on a further run, with no atom moved. All the others leave it out. In our tests on four compounds of Pb, formation energies lay 0.12 eV per atom below measured enthalpies on average without the coupling, and 0.03 below with it.", "The hull is built from a list of measured and predicted phases of these elements, in the same method. Most of those were relaxed by a learned potential and then loosely by DFT, which in a few left the potential's cell as it was.", "In our tests the cohesive energies of 22 transition metals missed by 0.4 eV per atom on average, and a compound carries its elements' errors in proportion.", "Without spin–orbit coupling, which lowers free atoms of Tl, Pb, Bi and Po, the cohesive energy is too high.", "A label such as F1 counts that element's sites, in the structure's order.", "The formation energy is relative to bcc K, fcc Ag, rhombohedral Bi and F₂ molecules.", "r²SCAN puts Cu's and Ag's filled d levels too high, so such a compound's gap is typically 1 to 2 eV too narrow, and can close.", "With spin–orbit coupling a gap in r²SCAN is usually too narrow, so it needn't be nearer the real one than the gap without."], "structure": {"cell": {"a": 6.259, "b": 6.525, "c": 10.625, "beta": 123.79}, "sites": [["K", "4e", 0.2217, 0.0579, 0.7444], ["Ag", "2a", 0, 0, 0], ["Bi", "2d", 0.5, 0, 0.5], ["F", "4e", 0.1593, 0.1918, 0.4494], ["F", "4e", 0.2427, 0.7209, 0.4314], ["F", "4e", 0.376, 0.055, 0.2581]], "relaxed_in": "r²SCAN", "before_relaxation": {"source": "a calculated one from the Alexandria database", "space_group": "P2_1/c", "cell": {"a": 6.362, "b": 6.593, "c": 10.953, "beta": 124.1}, "sites": [["K", "4e", 0.2264, 0.0536, 0.745], ["Ag", "2a", 0, 0, 0], ["Bi", "2d", 0.5, 0, 0.5], ["F", "4e", 0.1611, 0.1911, 0.4504], ["F", "4e", 0.2462, 0.7199, 0.4328], ["F", "4e", 0.3747, 0.0529, 0.2622]]}}, "values": {"formation_energy_eV_per_atom": -2.457, "energy_above_hull_meV_per_atom": 48, "cohesive_energy_eV_per_atom": 3.67, "band_gap_eV": 3.38, "gap_is_direct": false, "least_direct_gap_eV": 3.86, "density_g_per_cm3": 4.69, "volume_Å3_per_atom": 18.03, "magnetic_order": "none", "formation_energy_with_spin_orbit_eV_per_atom": -2.399, "band_gap_with_spin_orbit_eV": 2.92, "least_direct_gap_with_spin_orbit_eV": 3.34, "dimensions_of_bonding": 3, "is_polar": false, "nearest_neighbours_Å": {"Bi–F": 2.26, "Ag–F": 2.43, "K–F": 2.64}, "neighbours": {"K": "8 F at 2.64 to 3.37 Å [1 more F at 3.80 Å]", "Ag": "6 F (2 at 2.43, 2 at 2.45 and 2 at 2.48 Å) [AgF₆ octahedron, angles 83 to 97°]", "Bi": "6 F (4 at 2.26 and 2 at 2.27 Å) [BiF₆ octahedron]", "F1": "1 Bi at 2.26 Å, 1 Ag at 2.43 Å and 3 K (1 at 2.67, 1 at 2.92 and 1 at 3.06 Å)", "F2": "1 Bi at 2.27 Å, 1 Ag at 2.48 Å and 3 K (1 at 2.64, 1 at 2.83 and 1 at 3.37 Å)", "F3": "1 Bi at 2.26 Å, 1 Ag at 2.45 Å and 2 K at 2.64 and 2.68 Å"}, "shortest_distances_of_other_pairs_Å": {"K–Ag": 3.6, "K–Bi": 3.67}, "lowest_mixture_of_other_formulas": [{"formula": "K2BiF5", "space_group": "Pnma", "share_of_atoms": 0.48, "formation_energy_eV_per_atom": -2.842, "structure_is_from": "the Materials Project"}, {"formula": "KBiF4", "space_group": "Pnma", "share_of_atoms": 0.24, "formation_energy_eV_per_atom": -2.795, "structure_is_by_analogy": true}, {"formula": "KAg4F4", "space_group": "I4/m", "share_of_atoms": 0.18, "formation_energy_eV_per_atom": -1.479, "structure_is_from": "our own calculations"}, {"formula": "KAgF3", "space_group": "Pnma", "share_of_atoms": 0.1, "formation_energy_eV_per_atom": -2.045, "structure_is_from": "the Materials Project"}], "energy_above_that_mixture_meV_per_atom": 48}, "notes_on_the_results": {"notes": ["Through its 6 F, Ag shares corners with 6 Bi. Through its 6 F, Bi shares corners with 6 Ag. That count leaves out K.", "Another structure of this formula, one from the Materials Project in space group Fm-3m, lies 69 meV per atom above the crystal.", "No moments survive from a start with parallel spins.", "The band gap is indirect, from the zone-boundary point k = (0.5, 0.5, −0.5) to the zone-boundary point k = (0, 0.5, 0.5). The least direct gap lies at a point near k = (0.13, 0.33, −0.36). Here k is in the reciprocal axes of the conventional cell."]}, "run_times": {"relaxation_and_ground_state": ["The learned potential PET-MAD, first guess at the structure, which DFT may not use (20 atoms): 15 s on 4 vCPUs (Intel Xeon).", "r²SCAN single point, 2 runs (20 atoms): 16 s (24 k-points) and 42 s (30 k-points, spin-polarised) on 4 vCPUs (Intel Xeon).", "r²SCAN single point (20 atoms, 120 k-points): 10 s on 16 vCPUs (Intel Xeon).", "r²SCAN relaxation (20 atoms, 30 k-points, 5 steps): 7 s on 16 vCPUs (Intel Xeon).", "r²SCAN single point with band energies, 2 runs (20 atoms, 30 k-points): 19 s (bands at 50 k-points) and 26 s (bands at 85 k-points) on 16 vCPUs (Intel Xeon).", "r²SCAN single point with band energies (20 atoms, 30 k-points, bands at 10 k-points): 21 s on 4 vCPUs (Intel Xeon).", "r²SCAN+SOC single point with band energies, 2 runs (20 atoms, 24 k-points): 18 s (bands at 13 k-points) and 29 s (with a search for the band edges over many further k-points) on 16 vCPUs (Intel Xeon).", "Together these used 35 vCPU-minutes."]}}